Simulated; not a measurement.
{"formula": "TlSrVO4", "space_group": "P2_12_12_1", "property": "infrared spectrum", "method": {"name": "r²SCAN, from the harmonic vibrations at Γ and the Born charges", "program": "dft", "known_error": "In our tests of r²SCAN on 200 measured infrared and Raman lines of 41 crystals, half of the frequencies were within 1.6% and nine in ten within 7%, soft ones worst, but no intensity was compared with a measurement."}, "notes": ["By symmetry, the optical modes are 21A, seen in Raman spectra alone; and 20B1 + 20B2 + 20B3, seen in both Raman and infrared spectra.", "Only a few kinds of bond are examined in naming a mode's motion, so it may also stretch others.", "The lines are at their harmonic, transverse frequencies. Stability away from Γ wasn't calculated. Intensities are areas, averaged over directions and for a mole of the formula as it's written. A relative one has the largest as 100, and is null where symmetry forbids the line. Brackets give the direction of the field that is absorbed. Only the main shares of the kinetic energy are given.", "The values leave out spin–orbit coupling.", "The remaining notes are on the crystal's structure and ground state.", "In our tests on thirteen oxides of pentavalent V, the gap in r²SCAN was from 13% narrower than the measured one to 30% wider, and more often wider."], "structure": {"cell": {"a": 5.863, "b": 7.572, "c": 10.01}, "sites": [["Tl", "4a", 0.0211, 0.0857, 0.422], ["Sr", "4a", 0.0234, 0.2508, 0.7949], ["V", "4a", 0.0155, 0.5319, 0.418], ["O", "4a", -0.001, 0.4486, 0.5776], ["O", "4a", 0.069, 0.7517, 0.4357], ["O", "4a", 0.238, 0.9923, 0.1643], ["O", "4a", 0.2459, 0.4504, 0.3329]], "relaxed_in": "r²SCAN", "starting_structure": "a measured one from the Crystallography Open Database"}, "values": {"infrared_active_lines": 60, "strongest_line_cm-1": 789, "its_intensity_km_per_mol": 1384, "total_intensity_km_per_mol": 4885, "highest_polar_longitudinal_frequency_cm-1": 893, "lines": [{"frequency_cm-1": 43, "symmetry": "A", "relative_intensity": null, "raman_active": true, "kinetic_energy": "Tl 94%"}, {"frequency_cm-1": 46, "symmetry": "A", "relative_intensity": null, "raman_active": true, "kinetic_energy": "Tl 94%"}, {"frequency_cm-1": 47, "symmetry": "B1 (∥ c)", "relative_intensity": 0, "raman_active": true, "kinetic_energy": "Tl 94%"}, {"frequency_cm-1": 49, "symmetry": "B3 (∥ a)", "relative_intensity": 0, "raman_active": true, "kinetic_energy": "Tl 95%"}, {"frequency_cm-1": 49, "symmetry": "B2 (∥ b)", "relative_intensity": 0, "raman_active": true, "kinetic_energy": "Tl 95%"}, {"frequency_cm-1": 51, "symmetry": "B1 (∥ c)", "relative_intensity": 0, "raman_active": true, "kinetic_energy": "Tl 86%"}, {"frequency_cm-1": 56, "symmetry": "B2 (∥ b)", "relative_intensity": 0, "raman_active": true, "kinetic_energy": "Tl 97%"}, {"frequency_cm-1": 59, "symmetry": "A", "relative_intensity": null, "raman_active": true, "kinetic_energy": "Tl 92%"}, {"frequency_cm-1": 60, "symmetry": "B3 (∥ a)", "relative_intensity": 1, "raman_active": true, "kinetic_energy": "Tl 86%"}, {"frequency_cm-1": 68, "symmetry": "B3 (∥ a)", "relative_intensity": 3, "raman_active": true, "kinetic_energy": "Tl 56%, Sr 19%, O 17%"}, {"frequency_cm-1": 70, "symmetry": "B1 (∥ c)", "relative_intensity": 3, "raman_active": true, "kinetic_energy": "Tl 50%, O 19%, Sr 18%"}, {"frequency_cm-1": 76, "symmetry": "B1 (∥ c)", "relative_intensity": 0, "raman_active": true, "kinetic_energy": "Sr 55%, O 23%, V 16%"}, {"frequency_cm-1": 81, "symmetry": "A", "relative_intensity": null, "raman_active": true, "kinetic_energy": "Sr 53%, O 34%"}, {"frequency_cm-1": 87, "symmetry": "B2 (∥ b)", "relative_intensity": 2, "raman_active": true, "kinetic_energy": "Tl 50%, Sr 32%"}, {"frequency_cm-1": 92, "symmetry": "A", "relative_intensity": null, "raman_active": true, "kinetic_energy": "Sr 65%, O 21%"}, {"frequency_cm-1": 93, "symmetry": "B2 (∥ b)", "relative_intensity": 0, "raman_active": true, "kinetic_energy": "Sr 81%"}, {"frequency_cm-1": 95, "symmetry": "A", "relative_intensity": null, "raman_active": true, "kinetic_energy": "Sr 73%, O 20%"}, {"frequency_cm-1": 110, "symmetry": "A", "relative_intensity": null, "raman_active": true, "kinetic_energy": "O 68%, V 23%", "motion": "shifts VO₄ groups"}, {"frequency_cm-1": 116, "symmetry": "B2 (∥ b)", "relative_intensity": 0, "raman_active": true, "kinetic_energy": "Sr 83%"}, {"frequency_cm-1": 119, "symmetry": "B3 (∥ a)", "relative_intensity": 6, "raman_active": true, "kinetic_energy": "O 70%, Sr 21%", "motion": "turns VO₄ groups"}, {"frequency_cm-1": 121, "symmetry": "B1 (∥ c)", "relative_intensity": 2, "raman_active": true, "kinetic_energy": "O 69%, V 22%"}, {"frequency_cm-1": 125, "symmetry": "B2 (∥ b)", "relative_intensity": 0, "raman_active": true, "kinetic_energy": "O 50%, V 29%, Sr 20%", "motion": "shifts VO₄ groups"}, {"frequency_cm-1": 129, "symmetry": "A", "relative_intensity": null, "raman_active": true, "kinetic_energy": "O 48%, V 28%, Sr 24%", "motion": "shifts VO₄ groups"}, {"frequency_cm-1": 129, "symmetry": "B3 (∥ a)", "relative_intensity": 0, "raman_active": true, "kinetic_energy": "O 61%, Sr 19%, V 19%"}, {"frequency_cm-1": 134, "symmetry": "B2 (∥ b)", "relative_intensity": 0, "raman_active": true, "kinetic_energy": "O 94%", "motion": "turns VO₄ groups"}, {"frequency_cm-1": 135, "symmetry": "B3 (∥ a)", "relative_intensity": 3, "raman_active": true, "kinetic_energy": "Sr 52%, O 37%"}, {"frequency_cm-1": 136, "symmetry": "B1 (∥ c)", "relative_intensity": 7, "raman_active": true, "kinetic_energy": "O 60%, Sr 22%, V 16%"}, {"frequency_cm-1": 143, "symmetry": "A", "relative_intensity": null, "raman_active": true, "kinetic_energy": "O 58%, Sr 32%"}, {"frequency_cm-1": 143, "symmetry": "B2 (∥ b)", "relative_intensity": 0, "raman_active": true, "kinetic_energy": "O 78%, V 16%", "motion": "turns VO₄ groups"}, {"frequency_cm-1": 144, "symmetry": "B3 (∥ a)", "relative_intensity": 0, "raman_active": true, "kinetic_energy": "O 69%, Sr 18%", "motion": "turns VO₄ groups"}, {"frequency_cm-1": 145, "symmetry": "B1 (∥ c)", "relative_intensity": 4, "raman_active": true, "kinetic_energy": "O 42%, Sr 39%, V 16%"}, {"frequency_cm-1": 149, "symmetry": "B3 (∥ a)", "relative_intensity": 11, "raman_active": true, "kinetic_energy": "Sr 60%, O 33%"}, {"frequency_cm-1": 156, "symmetry": "A", "relative_intensity": null, "raman_active": true, "kinetic_energy": "O 75%, Sr 16%", "motion": "turns VO₄ groups"}, {"frequency_cm-1": 159, "symmetry": "B3 (∥ a)", "relative_intensity": 3, "raman_active": true, "kinetic_energy": "Sr 53%, O 43%"}, {"frequency_cm-1": 160, "symmetry": "B1 (∥ c)", "relative_intensity": 10, "raman_active": true, "kinetic_energy": "Sr 44%, O 39%"}, {"frequency_cm-1": 161, "symmetry": "B2 (∥ b)", "relative_intensity": 19, "raman_active": true, "kinetic_energy": "Sr 42%, O 32%, V 25%"}, {"frequency_cm-1": 163, "symmetry": "A", "relative_intensity": null, "raman_active": true, "kinetic_energy": "O 49%, Sr 26%, V 23%"}, {"frequency_cm-1": 168, "symmetry": "B1 (∥ c)", "relative_intensity": 0, "raman_active": true, "kinetic_energy": "O 84%", "motion": "turns VO₄ groups"}, {"frequency_cm-1": 171, "symmetry": "B3 (∥ a)", "relative_intensity": 1, "raman_active": true, "kinetic_energy": "O 54%, V 35%", "motion": "shifts VO₄ groups"}, {"frequency_cm-1": 173, "symmetry": "B1 (∥ c)", "relative_intensity": 2, "raman_active": true, "kinetic_energy": "O 50%, Sr 45%"}, {"frequency_cm-1": 174, "symmetry": "B2 (∥ b)", "relative_intensity": 0, "raman_active": true, "kinetic_energy": "O 87%", "motion": "turns VO₄ groups"}, {"frequency_cm-1": 177, "symmetry": "A", "relative_intensity": null, "raman_active": true, "kinetic_energy": "O 92%", "motion": "turns VO₄ groups"}, {"frequency_cm-1": 187, "symmetry": "B1 (∥ c)", "relative_intensity": 0, "raman_active": true, "kinetic_energy": "O 67%, Sr 28%", "motion": "turns VO₄ groups"}, {"frequency_cm-1": 198, "symmetry": "B3 (∥ a)", "relative_intensity": 0, "raman_active": true, "kinetic_energy": "O 60%, V 24%, Sr 16%"}, {"frequency_cm-1": 204, "symmetry": "B2 (∥ b)", "relative_intensity": 0, "raman_active": true, "kinetic_energy": "O 69%, V 28%", "motion": "shifts VO₄ groups"}, {"frequency_cm-1": 305, "symmetry": "B1 (∥ c)", "relative_intensity": 0, "raman_active": true, "kinetic_energy": "O 93%", "motion": "bends VO₄ groups"}, {"frequency_cm-1": 306, "symmetry": "A", "relative_intensity": null, "raman_active": true, "kinetic_energy": "O 96%", "motion": "bends VO₄ groups"}, {"frequency_cm-1": 313, "symmetry": "B2 (∥ b)", "relative_intensity": 0, "raman_active": true, "kinetic_energy": "O 94%", "motion": "bends VO₄ groups"}, {"frequency_cm-1": 314, "symmetry": "B3 (∥ a)", "relative_intensity": 0, "raman_active": true, "kinetic_energy": "O 99%", "motion": "bends VO₄ groups"}, {"frequency_cm-1": 315, "symmetry": "A", "relative_intensity": null, "raman_active": true, "kinetic_energy": "O 96%", "motion": "bends VO₄ groups"}, {"frequency_cm-1": 324, "symmetry": "B1 (∥ c)", "relative_intensity": 2, "raman_active": true, "kinetic_energy": "O 84%, V 16%", "motion": "bends VO₄ groups"}, {"frequency_cm-1": 329, "symmetry": "A", "relative_intensity": null, "raman_active": true, "kinetic_energy": "O 79%, V 20%", "motion": "bends VO₄ groups"}, {"frequency_cm-1": 330, "symmetry": "B2 (∥ b)", "relative_intensity": 0, "raman_active": true, "kinetic_energy": "O 86%", "motion": "bends VO₄ groups"}, {"frequency_cm-1": 334, "symmetry": "B3 (∥ a)", "relative_intensity": 1, "raman_active": true, "kinetic_energy": "O 90%", "motion": "bends VO₄ groups"}, {"frequency_cm-1": 347, "symmetry": "B3 (∥ a)", "relative_intensity": 0, "raman_active": true, "kinetic_energy": "O 87%", "motion": "bends VO₄ groups"}, {"frequency_cm-1": 350, "symmetry": "B2 (∥ b)", "relative_intensity": 2, "raman_active": true, "kinetic_energy": "O 90%", "motion": "bends VO₄ groups"}, {"frequency_cm-1": 363, "symmetry": "B1 (∥ c)", "relative_intensity": 0, "raman_active": true, "kinetic_energy": "O 89%", "motion": "bends VO₄ groups"}, {"frequency_cm-1": 367, "symmetry": "A", "relative_intensity": null, "raman_active": true, "kinetic_energy": "O 79%, V 21%", "motion": "bends VO₄ groups"}, {"frequency_cm-1": 374, "symmetry": "B3 (∥ a)", "relative_intensity": 0, "raman_active": true, "kinetic_energy": "O 80%, V 19%", "motion": "bends VO₄ groups"}, {"frequency_cm-1": 382, "symmetry": "B2 (∥ b)", "relative_intensity": 2, "raman_active": true, "kinetic_energy": "O 82%, V 18%", "motion": "bends VO₄ groups"}, {"frequency_cm-1": 383, "symmetry": "B1 (∥ c)", "relative_intensity": 1, "raman_active": true, "kinetic_energy": "O 79%, V 20%", "motion": "bends VO₄ groups"}, {"frequency_cm-1": 390, "symmetry": "B3 (∥ a)", "relative_intensity": 0, "raman_active": true, "kinetic_energy": "O 81%, V 18%", "motion": "bends VO₄ groups"}, {"frequency_cm-1": 391, "symmetry": "A", "relative_intensity": null, "raman_active": true, "kinetic_energy": "O 80%, V 19%", "motion": "bends VO₄ groups"}, {"frequency_cm-1": 393, "symmetry": "B2 (∥ b)", "relative_intensity": 1, "raman_active": true, "kinetic_energy": "O 81%, V 19%", "motion": "bends VO₄ groups"}, {"frequency_cm-1": 404, "symmetry": "B1 (∥ c)", "relative_intensity": 0, "raman_active": true, "kinetic_energy": "O 82%, V 17%", "motion": "bends VO₄ groups"}, {"frequency_cm-1": 773, "symmetry": "B1 (∥ c)", "relative_intensity": 27, "raman_active": true, "kinetic_energy": "O 64%, V 36%", "motion": "stretches V–O antisymmetrically"}, {"frequency_cm-1": 775, "symmetry": "A", "relative_intensity": null, "raman_active": true, "kinetic_energy": "O 64%, V 36%", "motion": "stretches V–O antisymmetrically"}, {"frequency_cm-1": 781, "symmetry": "B3 (∥ a)", "relative_intensity": 80, "raman_active": true, "kinetic_energy": "O 64%, V 36%", "motion": "stretches V–O antisymmetrically"}, {"frequency_cm-1": 783, "symmetry": "B2 (∥ b)", "relative_intensity": 0, "raman_active": true, "kinetic_energy": "O 65%, V 35%", "motion": "stretches V–O antisymmetrically"}, {"frequency_cm-1": 786, "symmetry": "A", "relative_intensity": null, "raman_active": true, "kinetic_energy": "O 65%, V 35%", "motion": "stretches V–O antisymmetrically"}, {"frequency_cm-1": 789, "symmetry": "B2 (∥ b)", "relative_intensity": 100, "raman_active": true, "kinetic_energy": "O 69%, V 31%", "motion": "stretches V–O antisymmetrically"}, {"frequency_cm-1": 792, "symmetry": "B1 (∥ c)", "relative_intensity": 38, "raman_active": true, "kinetic_energy": "O 66%, V 34%", "motion": "stretches V–O antisymmetrically"}, {"frequency_cm-1": 804, "symmetry": "B3 (∥ a)", "relative_intensity": 0, "raman_active": true, "kinetic_energy": "O 66%, V 34%", "motion": "stretches V–O antisymmetrically"}, {"frequency_cm-1": 810, "symmetry": "B1 (∥ c)", "relative_intensity": 4, "raman_active": true, "kinetic_energy": "O 70%, V 30%", "motion": "stretches V–O antisymmetrically"}, {"frequency_cm-1": 811, "symmetry": "A", "relative_intensity": null, "raman_active": true, "kinetic_energy": "O 67%, V 33%", "motion": "stretches V–O antisymmetrically"}, {"frequency_cm-1": 830, "symmetry": "B3 (∥ a)", "relative_intensity": 0, "raman_active": true, "kinetic_energy": "O 73%, V 27%", "motion": "stretches V–O antisymmetrically"}, {"frequency_cm-1": 842, "symmetry": "B2 (∥ b)", "relative_intensity": 7, "raman_active": true, "kinetic_energy": "O 93%", "motion": "stretches V–O"}, {"frequency_cm-1": 847, "symmetry": "A", "relative_intensity": null, "raman_active": true, "kinetic_energy": "O 99%", "motion": "stretches V–O symmetrically"}, {"frequency_cm-1": 849, "symmetry": "B3 (∥ a)", "relative_intensity": 3, "raman_active": true, "kinetic_energy": "O 92%", "motion": "stretches V–O"}, {"frequency_cm-1": 850, "symmetry": "B1 (∥ c)", "relative_intensity": 0, "raman_active": true, "kinetic_energy": "O 97%", "motion": "stretches V–O symmetrically"}, {"frequency_cm-1": 866, "symmetry": "B2 (∥ b)", "relative_intensity": 0, "raman_active": true, "kinetic_energy": "O 74%, V 26%", "motion": "stretches V–O antisymmetrically"}]}, "ground_state": {"method": "r²SCAN", "program": "dft", "energy_above_hull_meV_per_atom": 0, "magnetic_order": "none"}, "notes_on_the_results": {"notes": ["The Born charges, as means over directions and each element's atoms, are 2.00 for Tl, 2.84 for Sr, 3.41 for V and −2.06 for O. A line's dipole needn't follow from the mean Born charges, since their principal values run from −3.98 to −0.91 for O."]}, "run_times": {"this_property": ["r²SCAN DFPT Γ-point phonons, permittivity and Born charges with their ground state (28 atoms, 24 k-points, further k-points of its own for the field's response): 96 s on 16 vCPUs (AMD EPYC)."]}}